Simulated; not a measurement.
{"formula": "C2H2O4", "space_group": "Pbca", "property": "orbital make-up of the electronic states", "method": {"name": "r²SCAN+rVV10, with Löwdin's projections of the states", "program": "our DFT code", "known_error": "In our tests on 61 crystals, our DFT code and VASP agreed within 0.05 eV on a centre and 1 point on a share nine times in ten, but another choice of orbitals often changes a share by 10 to 60% of itself, and typically moves a centre by 0.1 eV, or by 0.3 for an early metal's d and 0.7 for a metal's p."}, "notes": ["Our DFT code projects the states on free atoms' orbitals, made orthogonal by Löwdin's method, and our own script averages over energy, so counts and shares are approximate.", "A shell's centre is the mean energy of the middle 80% of its filled states, over all its element's atoms, and its marks are the means around their 10% and 90% points. Its count includes its share of the bonds, so a formally empty shell has one too.", "Energies are from the valence-band top, and states are counted down to −12 eV. A shell may have gaps between its marks, so its centre is a mean and needn't be a level. Weight in a distant band can pull a mark far out, and the centre too.", "The shares of the highest filled and the lowest empty state are means over any states that are degenerate with them. Those within 0.3 eV can differ, since a flatter band nearby can outweigh that state.", "The rest of the states lies in shells that aren't named, such as most elements' outer s, or in no orbital, as between the atoms.", "The remaining notes are on the crystal's structure and ground state.", "In a crystal of molecules, the gap in r²SCAN+rVV10 was typically 35 to 45% narrower than by G₀W₀ in our tests."], "caution": "Some of these results are doubtful; see the notes after them.", "structure": {"cell": {"a": 6.01, "b": 7.546, "c": 6.353}, "sites": [["C", "8c", 0.0826, 0.0585, 0.0606], ["H", "8c", 0.152, 0.1943, 0.5995], ["O", "8c", 0.0422, 0.2254, 0.0293], ["O", "8c", 0.2302, 0.504, 0.6691]], "relaxed_in": "r²SCAN+rVV10", "starting_structure": "a measured one from the Crystallography Open Database"}, "values": {"filled_shells": {"C 2p": {"electrons_per_atom": 1.7, "centre_eV": -5.93, "lower_mark_eV": -9.2, "upper_mark_eV": -3.0}, "H 1s": {"electrons_per_atom": 0.4, "centre_eV": -7.97, "lower_mark_eV": -10.3, "upper_mark_eV": -3.3}, "O 2p": {"electrons_per_atom": 4.6, "centre_eV": -3.75, "lower_mark_eV": -8.0, "upper_mark_eV": -0.9}}, "shares_within_0.3_eV_of_the_valence_band_top_percent": {"O 2p": 90, "C 2p": 5, "H 1s": 1, "the rest": 5}, "shares_within_0.3_eV_of_the_conduction_band_bottom_percent": {"C 2p": 48, "O 2p": 47, "the rest": 5}, "shares_of_the_highest_filled_state_percent": {"O 2p": 87, "C 2p": 7, "the rest": 6}, "shares_of_the_lowest_empty_state_percent": {"C 2p": 49, "O 2p": 46, "the rest": 5}}, "ground_state": {"method": "r²SCAN+rVV10", "program": "our DFT code", "energy_above_hull_meV_per_atom": 95, "magnetic_order": "none"}, "notes_on_the_results": {"notes": ["What a shell has below the lowest energy that is counted, as in the 2s bands of N, O and F, is left out, so its count can be short. That limit may run through a band here, so the marks and centres of H 1s may depend on it.", "The remaining notes are on the crystal's structure and ground state.", "Its volume ends 8% smaller than in the measured structure from which it began. The calculation leaves out thermal and zero-point expansion."]}, "run_times": {"this_property": ["Our DFT code, r²SCAN+rVV10 single point with density of states (32 atoms, 4×4×4 k-mesh, 648-point k-mesh for the density of states): 27 s on 16 vCPUs (AMD EPYC)."]}}